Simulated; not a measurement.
{"formula": "K2Ti6O13", "space_group": "C2/m", "property": "relaxed structure and ground state", "method": {"name": "AM05", "program": "VASP 6.6.1", "in_general": "The crystal is relaxed with density functional theory in VASP, a plane-wave PAW code, using AM05, a GGA functional, with spin. DFT starts from a learned potential's guess (PET-MAD or PET-OMat) where that lies near the starting structure, and from the starting structure too where the guess goes far. A few collinear magnetic orders are tried wherever a moment survives, and the relaxation keeps the starting symmetry unless such an order lowers it. All this is at 0 K, for perfectly ordered crystals, without zero-point energy, spin–orbit coupling, a Hubbard U or long-range dispersion forces. VASP gives the energies, forces and stresses, and our own optimiser moves the atoms and the cell, with the stress corrected for the finite cutoff."}, "values": {"volume_Å3_per_atom": 12.64, "density_g_per_cm3": 3.59, "band_gap_eV": 2.89, "least_direct_gap_eV": 3.0, "magnetic_order": "none"}, "structure": {"cell": {"a": 15.629, "b": 3.784, "c": 9.117, "beta": 99.96}, "sites": [["K", "4i", 0.4549, 0, 0.247], ["Ti", "4i", 0.1148, 0, 0.0965], ["Ti", "4i", 0.1716, 0, 0.4373], ["Ti", "4i", 0.2321, 0, 0.7761], ["O", "2a", 0, 0, 0], ["O", "4i", 0.0783, 0, 0.2907], ["O", "4i", 0.1352, 0, 0.6155], ["O", "4i", 0.1672, 0, 0.9155], ["O", "4i", 0.2391, 0, 0.2408], ["O", "4i", 0.2968, 0, 0.5715], ["O", "4i", 0.3581, 0, 0.8872]], "relaxed_in": "AM05", "starting_structure": "a measured one from the Crystallography Open Database", "before_relaxation": {"space_group": "C2/m", "cell": {"a": 15.582, "b": 3.82, "c": 9.112, "beta": 99.76}, "sites": [["K", "4i", 0.454, 0, 0.2474], ["Ti", "4i", 0.1142, 0, 0.098], ["Ti", "4i", 0.1716, 0, 0.4386], ["Ti", "4i", 0.2325, 0, 0.7762], ["O", "2a", 0, 0, 0], ["O", "4i", 0.0764, 0, 0.291], ["O", "4i", 0.133, 0, 0.616], ["O", "4i", 0.1677, 0, 0.917], ["O", "4i", 0.237, 0, 0.237], ["O", "4i", 0.2964, 0, 0.572], ["O", "4i", 0.3591, 0, 0.891]]}}, "measured": ["Measured at an unlisted temperature: a = 15.582 Å, b = 3.820 Å, c = 9.112 Å and β = 99.76° (Cid-Dresdner and Buerger, Zeitschrift für Kristallographie 117, 411, 1962; COD 9008090). The relaxed volume is 0.7% smaller. In the measured cell, the relaxed fractional coordinates put every atom within 0.05 Å of its measured place."], "notes_on_the_results": {"notes": ["Relaxed K₂Ti₆O₁₃: space group C2/m, 21 atoms in the primitive cell, 12.64 Å³ per atom, 3.59 g/cm³", "Neighbours: K has 8 O at 2.68 to 3.11 Å [3 more O at 3.36 to 3.37 Å]. Ti1, Ti2 and Ti3 have 6 O at 1.76 to 2.27 Å [TiO₆ octahedron, uneven bonds, angles 77 to 109°]. O1 has 2 Ti at 1.86 Å (180° apart) and 4 K at 3.11 Å. O2 and O3 have 2 Ti at 1.80 to 1.95 Å (110 to 111° apart) and 2 K at 2.68 to 2.78 Å. O4 has 2 Ti at 1.76 and 1.97 Å (170° apart) and 2 K at 2.90 Å. O5 and O6 have 4 Ti at 1.96 to 2.27 Å. O7 has 3 Ti (2 at 1.94 and 1 at 2.05 Å). The shortest Ti–Ti distance is 3.07 Å, K–Ti 3.46 Å and K–K 3.78 Å.", "Elemental O couldn't be calculated in AM05, so there is no formation energy.", "Magnetism: no moments survive from a start with parallel spins.", "Band gap (AM05): 2.89 eV, indirect, from the zone-boundary point k = (0.5, 0.5, −0.5) to Γ. The least direct gap is 3.00 eV, at a point near k = (0.92, 0.36, 0). Here k is in the reciprocal axes of the conventional cell."]}, "run_times": {"this_calculation": ["VASP, AM05 single point, 2 runs (21 atoms): 94 s (25 k-points, spin-polarised, light settings) and 1.8 min (80 k-points) on 32 vCPUs.", "The learned potential PET-OMat, finite-difference Hessian to precondition DFT's relaxation (21 atoms): 10 s on 4 vCPUs (Intel Xeon).", "VASP, AM05 relaxation (21 atoms, 25 k-points, 3 steps): 4.3 min on 32 vCPUs (Intel Xeon).", "VASP, AM05 single point with band energies (21 atoms, 36 k-points, bands at 133 k-points): 4.8 min on 32 vCPUs (Intel Xeon).", "Together these used 6.6 vCPU-hours."]}}